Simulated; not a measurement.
{"formula": "CsInPu2Cl8", "space_group": "P2/m", "property": "relaxed structure and formation energy", "method": {"name": "r²SCAN+rVV10", "program": "dft", "known_error": "On compounds of Pa to Cm in our tests, with or without rVV10, it missed over 50 measured formation enthalpies by 0.07 to 0.08 eV per atom and 147 volumes by 2.2% on average."}, "notes": ["A learned potential took the relaxation's first steps, and DFT finished it. No distortion of lower symmetry was looked for, except any that an order of spins or orbitals brings, so the crystal may be unstable against one.", "The values with spin–orbit coupling rest on a further run, with no atom moved and the spins started along c. All the others leave it out. With Pa to Cm we haven't tested the coupling's effect on the formation energy against measurement, and it can differ much between functionals and between programs.", "The hull is built from a list of measured and predicted phases of these elements, in the same method. Most of those were relaxed by a learned potential and then loosely by DFT, which in a few left the potential's cell as it was.", "In our tests the cohesive energies of Th to Cm missed by up to 1 eV per atom.", "The density takes Pu's mass number as 244.", "A label such as Cl1 counts that element's sites, in the structure's order.", "The formation energy is relative to bcc Cs, fcc In, distorted δ-Pu (not its usual form, antiferromagnetic in r²SCAN+rVV10, unlike the real metal) and Cl₂ molecules.", "Our list of phases has no other structure of this formula, so none was compared.", "A partly filled 5f shell has several states in r²SCAN, and a calculation can end in one that is up to 0.1 eV per atom above the lowest, with another gap and another ranking of the magnetic orders.", "The moments on plutonium are the spins alone, without the orbital moment, which opposes the spin and is usually as large or larger. The real moments on plutonium, and their order, may be quite different, or they may vanish. With five 5f electrons plutonium's real moment is about 1 μB at most, and with six it is zero, so a larger spin here doesn't mean a larger real moment.", "Plutonium has no stable isotope, so this crystal is radioactive.", "With spin–orbit coupling a gap in r²SCAN+rVV10 is usually too narrow, so it needn't be nearer the real one than the gap without.", "r²SCAN+rVV10 can choose the wrong magnetic order, or give one to a crystal that really has none."], "caution": "Some of these results are doubtful; see the notes after them.", "structure": {"cell": {"a": 5.95, "b": 8.571, "c": 7.96, "beta": 88.34}, "sites": [["Cs", "1a", 0, 0, 0], ["In", "1b", 0, 0.5, 0], ["Pu", "2l", 0.5, 0.2542, 0.5], ["Cl", "2m", 0.2491, 0, 0.6115], ["Cl", "2n", 0.2425, 0.5, 0.6236], ["Cl", "4o", 0.291, 0.2675, 0.2094]], "relaxed_in": "r²SCAN+rVV10", "before_relaxation": {"source": "a calculated one from the Alexandria database", "space_group": "P2/m", "cell": {"a": 6.951, "b": 8.62, "c": 7.495, "beta": 92.3}, "sites": [["Cs", "1a", 0, 0, 0], ["In", "1b", 0, 0.5, 0], ["Pu", "2l", 0.5, 0.254, 0.5], ["Cl", "2m", 0.2901, 0, 0.6177], ["Cl", "2n", 0.2863, 0.5, 0.6274], ["Cl", "4o", 0.2839, 0.2684, 0.1995]]}}, "values": {"formation_energy_eV_per_atom": -2.147, "energy_above_hull_meV_per_atom": 108, "cohesive_energy_eV_per_atom": 3.92, "band_gap_eV": 1.1, "gap_is_direct": true, "least_direct_gap_eV": 1.1, "density_g_per_cm3": 4.17, "volume_Å3_per_atom": 33.81, "magnetic_order": "antiferromagnetic", "kind_of_order_is_decided_in_this_method": true, "net_moment_μB_per_formula_unit": 0.0, "formation_energy_with_spin_orbit_eV_per_atom": -2.126, "band_gap_with_spin_orbit_eV": 0.89, "dimensions_of_bonding": 3, "is_polar": false, "nearest_neighbours_Å": {"Pu–Cl": 2.66, "In–Cl": 3.15, "Cs–Cl": 3.35}, "neighbours": {"Cs": "6 Cl (4 at 3.35 and 2 at 3.39 Å) [CsCl₆ octahedron, angles 76 to 104°]", "In": "6 Cl (4 at 3.15 and 2 at 3.29 Å) [InCl₆ octahedron, angles 76 to 104°]", "Pu": "6 Cl (2 at 2.66 and 4 at 2.77 Å) [PuCl₆ octahedron, angles 76 to 101°]", "Cl1": "2 Pu at 2.77 Å (104° apart) and 1 Cs at 3.39 Å", "Cl2": "2 Pu at 2.77 Å (99° apart) and 1 In at 3.29 Å", "Cl3": "1 Pu at 2.66 Å, 1 In at 3.15 Å and 1 Cs at 3.35 Å"}, "lowest_mixture_of_other_formulas": [{"formula": "PuCl3", "space_group": "P6_3/m", "share_of_atoms": 0.611, "formation_energy_eV_per_atom": -2.514, "structure_is_from": "the Materials Project"}, {"formula": "Cs3In2Cl9", "space_group": "R-3c", "share_of_atoms": 0.194, "formation_energy_eV_per_atom": -1.942, "structure_is_from": "the Materials Project"}, {"formula": "Cs3PuCl6", "space_group": "C2/c", "share_of_atoms": 0.139, "formation_energy_eV_per_atom": -2.456, "structure_is_by_analogy": true}, {"formula": "In", "share_of_atoms": 0.056}], "energy_above_that_mixture_meV_per_atom": 108}, "notes_on_the_results": {"notes": ["The crystal's relaxation moved far from the starting structure.", "Through its 6 Cl, In shares corners with 8 Pu. Through its 6 Cl, Pu shares edges with 2 Pu, and corners with 4 In. That count leaves out Cs.", "The band gap is direct, at Γ. The valence bands are as high at the zone-boundary point k = (0, 0.5, 0.5), to within 0.01 eV. The conduction bands are as low at the zone-boundary point k = (0.5, 0, 0.5), to within 0.01 eV. r²SCAN puts the filled 5f levels of plutonium too high and the empty ones too low, so the real gap may be much wider than r²SCAN's, as it was by 1.5 to 2 eV in our tests of three dioxides. Here k is in the reciprocal axes of the conventional cell.", "A run with spin–orbit coupling can settle in several states, so it was started both afresh and from the saved density of a run without the coupling. The start from the density gives the values with the coupling, since it ended 38 meV per Pu atom below the fresh start, which had a gap of 0.88 eV. These starts can't rule out a still lower state. Each run that read the density was on the DFT code, and its time includes a repeat of the run that saved it."]}, "run_times": {"relaxation_and_ground_state": ["The learned potential PET-OMat, first guess at the structure, which DFT may not use (12 atoms): 9 s on 4 vCPUs (Intel Xeon).", "r²SCAN+rVV10 single point (12 atoms, 24 k-points, spin-polarised): 85 s on 4 vCPUs (Intel Xeon).", "r²SCAN+rVV10 single point, 30 runs (spin-polarised): from 13 s (24 atoms, 20 k-points, light settings) to 3.1 min (24 atoms, 24 k-points, light settings) on 16 vCPUs, summing to 21 min.", "r²SCAN+rVV10 relaxation, 2 runs (12 atoms, spin-polarised): 49 s (54 k-points, 2 steps) and 7.8 min (48 k-points, 16 steps) on 16 vCPUs (Intel Xeon).", "r²SCAN+rVV10 single point with band energies, 3 runs (12 atoms, spin-polarised): from 33 s (16 k-points, bands at 11 k-points) to 1.7 min (112 k-points, bands at 69 k-points) on 16 vCPUs (Intel Xeon), summing to 3.7 min.", "r²SCAN+rVV10+SOC single point with band energies, 2 runs (12 atoms, 16 k-points): 3.8 min (bands at 11 k-points) and 14 min (with a search for the band edges over many further k-points) on 16 vCPUs (Intel Xeon).", "r²SCAN+rVV10+SOC single point with band energies, 2 runs (12 atoms, 16 k-points): 11 min (bands at 11 k-points) and 30 min (with a search for the band edges over many further k-points) on 4 vCPUs (Intel Xeon).", "Together these used 16 vCPU-hours."]}}